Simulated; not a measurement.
{"formula": "ScRu2Al2", "space_group": "P4/mbm", "property": "orbital make-up of the electronic states", "method": {"name": "r²SCAN, with Löwdin's projections of the states", "program": "our DFT code", "known_error": "In our tests on 61 crystals, our DFT code and VASP agreed within 0.05 eV on a centre and 1 point on a share nine times in ten, but another choice of orbitals often changes a share by 10 to 60% of itself, and typically moves a centre by 0.1 eV, or by 0.3 for an early metal's d and 0.7 for a metal's p."}, "notes": ["Our DFT code projects the states on free atoms' orbitals, made orthogonal by Löwdin's method, and our own script averages over energy, so counts and shares are approximate.", "A shell's centre is the mean energy of the middle 80% of its filled states, over all its element's atoms, and its marks are the means around their 10% and 90% points. Its count includes its share of the bonds, so a formally empty shell has one too.", "Energies are from the Fermi level, and states are counted down to −12 eV, or −17 for Sc 3d and Al 3p. A shell may have gaps between its marks, so its centre is a mean and needn't be a level. Weight in a distant band can pull a mark far out, and the centre too.", "Densities of states are of both spins, and are converged to about 5%, except beside narrow peaks and in dips. Those at the Fermi level are averaged over about 0.1 eV, so beside a steep edge they take in its tail.", "The rest of the states lies in shells that aren't named, such as most elements' outer s, or in no orbital, as between the atoms. Most metals' empty p shells aren't projected on, so their neighbours' counts and shares take in part of that weight.", "The d shell of Sc is wide enough to take in part of the neighbours' states, so its weight in the filled states and at the Fermi level can be too high."], "values": {"filled_shells": {"Sc 3d": {"electrons_per_atom": 1.7, "centre_eV": -2.32, "lower_mark_eV": -5.0, "upper_mark_eV": -0.7}, "Ru 4d": {"electrons_per_atom": 7.6, "centre_eV": -2.38, "lower_mark_eV": -4.5, "upper_mark_eV": -0.8}, "Al 3p": {"electrons_per_atom": 2.1, "centre_eV": -3.64, "lower_mark_eV": -6.8, "upper_mark_eV": -1.4}}, "states_at_the_fermi_level_per_eV_per_atom": 0.39, "mean_states_per_eV_per_atom_in_ranges_from_the_fermi_level": {"−1.5 to 0 eV": 0.74, "−0.3 to 0 eV": 0.34, "0 to 0.3 eV": 0.42, "0 to 1.5 eV": 0.69}, "shares_at_the_fermi_level_percent": {"Ru 4d": 61, "Al 3p": 15, "Sc 3d": 13, "the rest": 11}, "states_at_the_fermi_level_per_eV_per_atom_of_its_element": {"Sc 3d": 0.24, "Ru 4d": 0.59, "Al 3p": 0.15}}, "structure": {"cell": {"a": 7.111, "c": 2.994}, "sites": [["Sc", "2a", 0, 0, 0], ["Ru", "4h", 0.1674, 0.6674, 0.5], ["Al", "4g", 0.3721, 0.8721, 0]], "relaxed_in": "r²SCAN", "starting_structure": "a calculated one from the Alexandria database"}, "ground_state": {"method": "r²SCAN", "program": "our DFT code", "energy_above_hull_meV_per_atom": 59, "magnetic_order": "none"}, "notes_on_the_results": {"notes": ["Within 1.5 eV of the Fermi level the density of states, per eV and atom and averaged over about 0.1 eV, is highest (1.68) at −0.90 eV. Within 1.5 eV of the Fermi level it is lowest (0.30) at −0.40 eV."]}, "run_times": {"this_property": ["Our DFT code, r²SCAN single point with density of states (10 atoms, 300 k-points, 2,200-point k-mesh for the density of states): 16 s on 16 vCPUs (AMD EPYC)."]}}